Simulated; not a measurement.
{"formula": "InNbO4", "space_group": "P2/c", "property": "the elastic constants, and the bulk, shear and Young's moduli", "method": {"name": "small strains, starting from the crystal as relaxed in revTPSS", "program": "VASP 6.6.1", "run_in": "revTPSS", "as_run": ["VASP strained the relaxed crystal, in revTPSS."], "in_general": "The cell is strained slightly along each independent direction, its atoms are relaxed, and the elastic constants are read from the stresses, in the ground state's own method and magnetic order. The moduli are Hill's means for a dense polycrystal at 0 K. They say how a perfect crystal gives at first, and nothing of when it yields or breaks. Our DFT code, VASP or ABINIT gives the forces and stresses, and our own scripts fit the constants to them. Outside our DFT code they also relax the atoms, and they correct VASP's stress for its cutoff."}, "notes": ["VASP strained the relaxed crystal, in revTPSS."], "structure": {"cell": {"a": 4.885, "b": 5.809, "c": 5.163, "beta": 91.07}, "sites": [["In", "2e", 0, 0.1824, 0.25], ["Nb", "2f", 0.5, 0.6785, 0.25], ["O", "4g", 0.2405, 0.1175, 0.5988], ["O", "4g", 0.2852, 0.3988, 0.0613]], "relaxed_in": "revTPSS", "starting_structure": "a measured one from the Crystallography Open Database"}, "values": {"bulk_modulus_in_GPa": 168, "shear_modulus_in_GPa": 63, "Young's_modulus_in_GPa": 167}, "notes_on_the_results": {"notes": ["Elastic constants in GPa (atoms relaxed under strains of about 1%, x along a and y in the plane of a and b): C₁₁ = 250, C₁₂ = 143, C₁₃ = 143, C₂₂ = 228, C₂₃ = 102, C₃₃ = 270, C₄₄ = 62.8, C₅₅ = 84.1, C₆₆ = 58.5, C₁₅ = −0.4, C₂₅ = −10.0, C₃₅ = 18.6, C₄₆ = −13.9.", "A polycrystal, by Hill's mean: bulk modulus 168 GPa, shear modulus 62.6 GPa, Young's modulus 167 GPa, Poisson's ratio 0.33."]}, "run_times": {"this_calculation": ["The learned potential PET-OMat, finite-difference Hessian to precondition DFT's relaxation, 9 runs (12 atoms): 7 to 11 s each on 4 vCPUs, summing to 87 s.", "VASP, revTPSS relaxation in a fixed cell for the elastic constants, 9 runs (12 atoms, 128 k-points): from 2.0 min (2 steps) to 11 min (4 steps) on 16 vCPUs, summing to 49 min.", "Together these used 13 vCPU-hours."]}}